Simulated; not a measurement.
{"material": "amorphous SiO₂/largely crystalline HfO₂ with an oxide layer of 50% Ca and 50% Nb, at 3.6×10¹⁴ cations/cm²", "family": "thinner and thicker dipole layers between amorphous silica and largely crystalline hafnia", "design": {"dopant": "Ca", "codopant": "Nb", "share": 50, "cations": 4}, "added_cations_1e14_per_cm2": {"Ca": 1.81, "Nb": 1.81}, "method": "Learned potentials made this structure. NEP89 quenched the two films, and PET-MAD relaxed them, and then, with every mass set to 25 u, melted the middle of the stack at 5000 K, held it at 3200 K for 4.5 ps, cooled it to 1400 K in 9 ps and then to 100 K, and relaxed it. r²SCAN at 500 eV (PAW, Γ point, dipole correction) then relaxed it for up to 12 steps, towards 0.12 eV/Å. Atoms tagged 0 stayed where the potentials put them, and those tagged 2 moved as one body. The undoped stacks' and crystalline oxides' values were calculated beforehand in the DFT code, with the same PAW files. A threshold shift is the vacuum step of a blank, which is the same stack with a layer of HfO₂, less this stack's. The blank's layer has as many cations as this one. What HSE06 adds to the blank is taken from a blank with eight. No cell was tested for whether bonds still join the silica to the hafnia.", "check_against_measurements": "At this dose the method failed its check. With La, Al and Y, mean shifts from the blank were 0.165 V off, where predicting no shift gives 0.166, though the three came out in the measured order. From the stack with no layer, which wasn't the check's zero, they were 0.05 V off. The measured values were interpolated or scaled from other doses, and the other elements and quantities are unchecked at this one. No measured shift was compared for Ca. No measured shift was compared for Nb.", "limits": "There is no silicon channel, gate metal or fixed charge, and the layer was put at the interface by hand. The potentials have no explicit long-range electrostatics. PET-MAD's energies favour large dipoles more than r²SCAN's do, so it probably exaggerates differences between layers. The slab's free faces can set its gap. The melt's height is fixed by an assumed volume for each oxide, which the added thickness mostly repeats.", "note": "This is one small glass. Its step scatters from glass to glass by 0.6 to 1.2 V, depending on the layer, so only the mean of many is a prediction. A state's shares are as the DFT code divides it among the atoms, and another division would give other shares.", "zero_of_the_shifts": "The blank only adds HfO₂ to HfO₂, which should shift nothing, yet its vacuum step lies 0.21 ± 0.05 V from that of the stack with no layer, for an unknown cause. So the zero of these shifts is unsure by about that much, and those from the blank were mostly more negative than the measured ones.", "threshold_shift_of_all_cells_V": {"mean": -0.224, "standard_error": 0.067, "cells": 128, "mean_from_the_stack_with_no_layer": -0.011}, "r2SCAN": {"vacuum_step_hafnia_less_silica_eV": 0.363, "slab_gap_eV": 2.837, "highest_filled_state_shares": {"O": 0.94, "Si": 0.0, "Hf": 0.06, "Ca": 0.0, "Nb": 0.0}, "lowest_empty_state_shares": {"O": 0.32, "Si": 0.03, "Hf": 0.02, "Ca": 0.0, "Nb": 0.64}, "threshold_shift_V": -1.286, "largest_force_left_eV_per_angstrom": 0.109, "dopants": {"Ca": {"effective_coordination_number": 4.43, "oxygen_bond_angstrom": 2.3, "share_of_its_oxygens_on_Si": 1.0, "share_of_its_oxygens_on_Hf": 0.22}, "Nb": {"effective_coordination_number": 4.78, "oxygen_bond_angstrom": 1.922, "share_of_its_oxygens_on_Si": 0.55, "share_of_its_oxygens_on_Hf": 0.64}}, "Si_O_Si_bridges": 41, "oxygens_on_one_Si": 14, "O_O_bonds": 0}, "structure_from_the_learned_potentials": {"cell_angstrom": [10.5, 10.5, 28.0], "elements": "O O Si Si Si O O O Si O O Si O O Si O Si O Si Si O O O O O Si O Si O O O O Si O Si Si O O Si O O O O Si O O O O O O Si O O Si O O O O O O Si O Si O Si Si O O O Si Si O O O O O O O Hf O O Hf O Hf O Hf Hf O Hf O Hf Hf O O Hf O O O Hf O O O O O O Hf O O Hf O O Hf O O Hf O Hf O Hf O Hf Hf Hf O Hf O Hf O O O Hf O O O O O O O O O Hf O O Hf O O O O O Ca Nb Nb O O Ca", "tags": "11100011100110011011101000011110000000100010011110101111001111101011100022111121112122111221121122212221122111211111211112212211121212112211111211111111111", "positions_angstrom": [[6.942, 8.593, 9.666], [9.552, 0.208, 10.943], [0.706, 5.034, 13.181], [5.177, 0.056, 6.947], [10.236, 8.836, 7.333], [8.065, 0.122, 8.646], [10.163, 5.572, 12.013], [3.453, 0.088, 10.244], [6.742, 0.35, 12.569], [1.141, 4.42, 7.726], [4.697, 5.555, 5.766], [1.656, 2.232, 12.266], [8.011, 1.341, 12.735], [2.021, 5.082, 5.362], [1.091, 3.98, 6.16], [3.576, 7.915, 10.656], [3.789, 0.311, 13.602], [6.965, 6.523, 6.91], [10.332, 9.391, 10.503], [4.727, 4.061, 9.441], [1.125, 6.07, 9.644], [5.476, 10.496, 8.51], [8.293, 6.486, 9.387], [4.266, 1.364, 6.548], [8.49, 2.088, 6.917], [3.159, 6.142, 5.892], [2.283, 10.496, 5.576], [6.726, 10.188, 9.482], [1.797, 6.173, 13.597], [1.949, 2.149, 10.638], [7.104, 9.427, 13.288], [9.384, 10.019, 6.537], [2.674, 8.983, 6.09], [4.204, 9.258, 6.667], [2.622, 1.268, 6.56], [8.585, 3.684, 6.573], [8.774, 4.814, 7.754], [2.877, 6.382, 7.479], [2.963, 1.443, 9.553], [6.706, 0.15, 6.341], [2.934, 7.616, 5.208], [1.292, 8.655, 6.922], [1.316, 9.313, 11.068], [8.154, 0.487, 7.068], [1.854, 2.555, 5.982], [9.379, 8.175, 11.068], [3.31, 4.854, 9.501], [9.178, 2.837, 10.788], [5.478, 4.391, 10.904], [9.471, 7.399, 7.14], [6.041, 4.6, 12.496], [7.084, 4.106, 5.983], [7.366, 7.013, 11.786], [9.319, 1.604, 11.75], [6.496, 0.268, 10.956], [3.371, 9.564, 12.669], [10.009, 3.853, 5.727], [5.543, 4.683, 8.13], [2.824, 1.573, 13.162], [7.393, 7.086, 14.495], [7.96, 7.666, 10.463], [10.171, 5.077, 14.436], [2.962, 9.282, 11.108], [2.164, 1.002, 8.12], [6.928, 8.686, 14.711], [2.068, 5.464, 8.543], [0.193, 1.702, 12.675], [4.237, 2.497, 9.303], [5.165, 5.798, 13.2], [8.352, 6.4, 7.772], [6.032, 5.204, 6.656], [10.206, 9.215, 8.913], [9.246, 3.335, 21.147], [1.74, 10.196, 20.528], [1.95, 1.788, 19.034], [6.997, 4.741, 15.954], [7.616, 4.799, 12.85], [2.441, 10.429, 17.52], [3.183, 8.596, 20.977], [0.057, 8.571, 18.601], [7.556, 4.47, 19.039], [0.726, 6.889, 15.259], [9.825, 8.679, 22.792], [5.766, 3.696, 19.916], [1.771, 1.601, 22.453], [2.952, 1.559, 20.79], [5.639, 6.218, 15.247], [4.908, 5.767, 19.855], [8.634, 1.622, 17.363], [4.0, 3.378, 20.943], [8.558, 1.416, 20.943], [0.674, 0.027, 18.765], [9.978, 1.782, 19.106], [6.682, 4.752, 21.688], [5.9, 10.475, 19.788], [3.642, 10.396, 15.151], [9.637, 7.029, 20.906], [7.084, 7.742, 22.718], [5.808, 6.616, 21.767], [7.346, 1.046, 18.648], [9.751, 10.171, 20.652], [1.376, 3.551, 20.654], [1.852, 8.647, 22.607], [6.663, 2.159, 20.766], [5.341, 0.745, 13.28], [0.497, 6.922, 22.367], [1.594, 6.811, 20.668], [4.519, 1.36, 19.152], [5.801, 7.427, 18.75], [2.329, 5.049, 18.997], [1.764, 5.026, 22.676], [3.485, 1.719, 17.506], [2.182, 3.236, 17.046], [7.555, 8.938, 19.11], [8.701, 8.593, 17.508], [5.15, 9.286, 18.064], [8.591, 5.239, 20.908], [4.486, 4.563, 15.496], [0.753, 3.511, 18.598], [4.831, 1.957, 16.026], [1.143, 6.871, 18.606], [2.894, 5.172, 20.968], [0.383, 3.384, 22.348], [1.628, 5.874, 16.836], [8.254, 8.539, 21.313], [9.767, 1.419, 22.635], [3.657, 8.99, 16.578], [10.104, 5.278, 19.005], [9.618, 3.459, 17.195], [7.25, 10.332, 21.311], [3.457, 4.918, 17.223], [9.787, 5.21, 22.688], [7.297, 6.925, 17.456], [5.268, 8.387, 20.53], [7.275, 6.838, 20.304], [2.84, 8.02, 18.942], [3.813, 6.762, 22.028], [4.179, 0.02, 21.215], [7.537, 2.104, 15.734], [9.745, 10.483, 17.217], [8.528, 5.198, 17.431], [4.7, 3.65, 18.127], [4.543, 6.74, 17.022], [0.559, 10.269, 22.241], [9.744, 6.875, 16.814], [5.726, 3.262, 13.4], [2.005, 8.22, 15.861], [7.762, 9.34, 15.903], [9.822, 7.652, 13.934], [9.908, 4.638, 9.929], [6.032, 3.082, 15.262], [8.731, 6.44, 13.044], [1.63, 3.849, 12.574], [5.38, 8.322, 15.17], [3.22, 6.107, 11.664]]}, "structure_after_r2SCAN": {"cell_angstrom": [10.5, 10.5, 28.0], "elements": "O O Si Si Si O O O Si O O Si O O Si O Si O Si Si O O O O O Si O Si O O O O Si O Si Si O O Si O O O O Si O O O O O O Si O O Si O O O O O O Si O Si O Si Si O O O Si Si O O O O O O O Hf O O Hf O Hf O Hf Hf O Hf O Hf Hf O O Hf O O O Hf O O O O O O Hf O O Hf O O Hf O O Hf O Hf O Hf O Hf Hf Hf O Hf O Hf O O O Hf O O O O O O O O O Hf O O Hf O O O O O Ca Nb Nb O O Ca", "tags": "11100011100110011011101000011110000000100010011110101111001111101011100022111121112122111221121122212221122111211111211112212211121212112211111211111111111", "positions_angstrom": [[6.906, 8.657, 9.808], [9.383, 0.256, 10.869], [0.367, 5.014, 12.97], [5.177, 0.056, 6.947], [10.236, 8.836, 7.333], [8.065, 0.122, 8.646], [9.794, 5.528, 11.852], [3.416, 0.146, 10.307], [6.527, 0.379, 12.518], [1.141, 4.42, 7.726], [4.697, 5.555, 5.766], [1.478, 2.234, 12.198], [7.862, 1.27, 12.755], [2.021, 5.082, 5.362], [1.091, 3.98, 6.16], [3.38, 7.998, 10.655], [3.59, 0.393, 13.661], [6.965, 6.523, 6.91], [10.228, 9.455, 10.501], [4.684, 4.043, 9.378], [1.123, 6.042, 9.665], [5.476, 10.496, 8.51], [8.295, 6.537, 9.354], [4.266, 1.364, 6.548], [8.49, 2.088, 6.917], [3.159, 6.142, 5.892], [2.283, 10.496, 5.576], [6.711, 10.232, 9.508], [1.404, 6.193, 13.385], [1.818, 2.151, 10.579], [6.727, 9.337, 13.004], [9.384, 10.019, 6.537], [2.674, 8.983, 6.09], [4.204, 9.258, 6.667], [2.622, 1.268, 6.56], [8.585, 3.684, 6.573], [8.774, 4.814, 7.754], [2.877, 6.382, 7.479], [2.907, 1.457, 9.559], [6.706, 0.15, 6.341], [2.934, 7.616, 5.208], [1.292, 8.655, 6.922], [1.198, 9.503, 11.116], [8.154, 0.487, 7.068], [1.854, 2.555, 5.982], [9.318, 8.24, 11.065], [3.276, 4.829, 9.462], [8.983, 2.867, 10.844], [5.476, 4.405, 10.746], [9.471, 7.399, 7.14], [5.658, 4.597, 12.369], [7.084, 4.106, 5.983], [7.314, 6.792, 11.662], [9.142, 1.595, 11.755], [6.34, 0.453, 10.897], [3.239, 9.629, 12.728], [10.009, 3.853, 5.727], [5.543, 4.683, 8.13], [2.651, 1.638, 13.128], [6.938, 7.074, 14.303], [7.948, 7.656, 10.488], [9.809, 5.008, 14.225], [2.838, 9.369, 11.159], [2.164, 1.002, 8.12], [6.442, 8.663, 14.451], [2.068, 5.464, 8.543], [0.041, 1.658, 12.642], [4.168, 2.492, 9.26], [4.819, 5.854, 12.96], [8.352, 6.4, 7.772], [6.032, 5.204, 6.656], [10.206, 9.215, 8.913], [8.749, 3.29, 20.798], [1.243, 10.15, 20.179], [1.441, 1.747, 18.658], [6.553, 4.664, 15.726], [7.158, 4.622, 13.025], [1.862, 10.297, 17.269], [2.686, 8.55, 20.628], [-0.45, 8.519, 18.288], [7.063, 4.434, 18.718], [0.343, 6.95, 14.998], [9.327, 8.634, 22.443], [5.269, 3.673, 19.59], [1.274, 1.555, 22.104], [2.454, 1.514, 20.441], [5.217, 6.224, 15.116], [4.411, 5.742, 19.548], [8.149, 1.551, 16.982], [3.503, 3.332, 20.594], [8.06, 1.371, 20.593], [0.14, -0.026, 18.453], [9.447, 1.739, 18.762], [6.184, 4.706, 21.338], [5.405, 10.466, 19.43], [3.293, 10.586, 15.237], [9.14, 6.984, 20.557], [6.586, 7.697, 22.369], [5.311, 6.57, 21.418], [6.826, 0.975, 18.22], [9.254, 10.125, 20.303], [0.878, 3.506, 20.304], [1.354, 8.602, 22.258], [6.146, 2.073, 20.349], [5.187, 0.781, 13.391], [0.0, 6.876, 22.018], [1.097, 6.766, 20.319], [3.96, 1.266, 18.739], [5.329, 7.362, 18.448], [1.81, 4.986, 18.643], [1.266, 4.981, 22.327], [2.946, 1.552, 17.064], [1.694, 3.162, 16.652], [7.102, 8.875, 18.776], [8.214, 8.549, 17.172], [4.707, 9.24, 17.776], [8.093, 5.194, 20.559], [4.054, 4.606, 15.177], [0.266, 3.432, 18.256], [4.48, 2.102, 15.834], [0.578, 6.789, 18.301], [2.397, 5.127, 20.619], [-0.114, 3.338, 21.998], [1.199, 5.925, 16.522], [7.756, 8.493, 20.964], [9.269, 1.373, 22.286], [3.139, 8.855, 16.484], [9.606, 5.209, 18.706], [9.132, 3.419, 16.859], [6.753, 10.287, 20.962], [2.956, 4.81, 16.867], [9.29, 5.164, 22.339], [6.753, 6.881, 17.047], [4.77, 8.342, 20.181], [6.782, 6.789, 19.953], [2.336, 7.99, 18.538], [3.315, 6.717, 21.679], [3.681, -0.026, 20.866], [7.148, 2.062, 15.318], [9.259, 10.416, 16.874], [8.058, 5.138, 17.137], [4.195, 3.674, 17.857], [4.016, 6.723, 16.779], [0.061, 10.223, 21.892], [9.286, 6.812, 16.56], [5.104, 3.239, 13.063], [1.591, 8.321, 15.379], [7.245, 9.38, 15.626], [9.334, 7.604, 13.822], [9.872, 4.556, 9.868], [5.653, 3.061, 14.897], [8.352, 6.184, 13.129], [1.347, 3.86, 12.412], [4.892, 8.316, 14.898], [2.886, 6.163, 11.542]]}, "run_times": ["melt and quench of 2 cells with the learned potential PET-MAD, 64 runs (155 atoms): 2,238 to 5,243 s each on 4 vCPUs (AMD EPYC, Intel Xeon).", "r²SCAN relaxation, 128 runs (155 atoms): 98 to 640 s each on 16 vCPUs (AMD EPYC, Intel Xeon).", "HSE06 single point, 4 runs (155 atoms): 400 to 647 s each on 16 vCPUs (AMD EPYC)."]}